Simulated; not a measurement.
{"formula": "FrFe2Te3", "space_group": "Cmcm", "property": "refractive index and optical absorption", "method": {"name": "r²SCAN+rVV10 by independent particles, moved to HSE06's gap, without excitons, local fields, phonons or spin–orbit coupling", "program": "dft", "known_error": "We have no test on magnets, and in our tests on 54 other crystals with direct gaps over 1.2 eV, it missed the refractive index measured below the gap by 3% on average."}, "notes": ["In a magnet one shift for all transitions is crude, and those within an ion's own shell, which colour many such crystals, are missing. If p, d or f levels of Te form a band edge, spin–orbit coupling mixes them, which can brighten a weak or forbidden transition, though not one that parity forbids, and can shrink the spread between polarisations.", "Spin–orbit coupling, which is left out, narrows the band gap by an estimated 0.05 eV, and may move the onsets by as much.", "HSE06 can open a false gap in a magnetic chalcogenide, pnictide or intermetallic compound of V, Cr, Fe, Co or Ni that is really a metal, or make a real gap far too wide: in one of our tests three times the measured one.", "The onsets share the error of HSE06's gap. In our tests on 44 magnetic insulators of 3d metals, HSE06 missed the measured gap, mostly an edge of absorption, by 0.7 eV on average, and was usually too wide.", "The remaining notes are on the crystal's structure and ground state.", "Nearly all the compounds of Fr from which the hull is built are copies of like elements' compounds, so a missing competing phase is likelier than usual.", "r²SCAN's large moments can open a gap in a chalcogenide or pnictide of Fe, Co or Ni that is really a metal, as FeSe is, though a real gap may also be over twice as wide.", "r²SCAN+rVV10 can choose the wrong magnetic order, or give one to a crystal that really has none."], "caution": "Some of these results are doubtful; see the notes after them.", "values": {"refractive_index_at_long_wavelengths": 2.87, "electronic_permittivity": 8.21, "refractive_index_at_589_nm": 3.49, "refractive_index_at_589_nm_by_polarisation": {"along a": 3.63, "along b": 3.42, "along c": 3.49}, "birefringence_at_long_wavelengths": 0.357, "birefringence_at_589_nm": 0.217, "abbe_number": null, "onset_of_direct_absorption_at_1_per_μm_eV": 1.6, "onset_above_band_gap_eV": 0.12, "onset_of_direct_absorption_at_10_per_μm_eV": 1.84, "direct_absorption_at_589_nm_per_μm": 29, "efficiency_of_an_ideal_solar_cell_0.5_μm_thick_by_direct_absorption_percent": 27.8}, "structure": {"cell": {"a": 10.445, "b": 12.636, "c": 6.082}, "sites": [["Fr", "4c", 0, 0.1534, 0.25], ["Fe", "8e", 0.37, 0, 0], ["Te", "4c", 0, 0.63, 0.25], ["Te", "8g", 0.2344, 0.8832, 0.25]], "relaxed_in": "r²SCAN+rVV10", "starting_structure": "a guess, made by putting other elements into another crystal's structure, with its cell estimated from like compounds, by learned potentials and a fit to DFT's volumes"}, "ground_state": {"method": "r²SCAN+rVV10", "program": "dft", "energy_above_hull_meV_per_atom": 0, "magnetic_order": "antiferromagnetic"}, "notes_on_the_results": {"notes": ["Every transition is moved up by 0.61 eV, which makes the least direct gap 1.55 eV, as in HSE06. The band gap in HSE06 is 1.48 eV, and without phonons nothing is absorbed between the two.", "The transition across r²SCAN+rVV10's least direct gap is weak: its Kane energy 2|p|²/m is 0.12 eV, as a mean over polarisations (0.00 along a, 0.00 along b and 0.37 along c). The first transition at that point whose mean Kane energy is 1 eV or more lies 2.48 eV higher.", "Some polarisation reaches 1 per μm at 1.55 eV, and at 1.74 eV all of them do, a spread of 0.18 eV. By axis, it is first reached at 1.71 eV along a, 1.72 eV along b and 1.55 eV along c.", "Up to 9 eV, the mean ε₂, smoothed by 0.1 eV, has peaks of 9.1 at 2.8 eV and 7.0 at 7.4 eV.", "Light of 589 nm lies above the direct gap, so the index there is the real part of a complex one, which we haven't tested and which can change fast with the wavelength. The mean index doesn't rise from 656 nm to 486, where it is 3.93 and 3.19, so it has no Abbe number.", "Sunlight (AM1.5G) offers 29.6 mA/cm² above the band gap of 1.48 eV, of which a film 500 nm thick on a mirror, with no reflection at its front, absorbs 25.6 by direct transitions. With only the radiative loss of a perfect absorber with that gap, a film's efficiency would be 27.8%.", "The order of its spins splits polarisations that the given structure makes alike, so the spread of the onsets is unsure, and the birefringence may owe something to that order."]}, "run_times": {"this_property": ["HSE06 single point with band energies (24 atoms, 6 k-points, bands at 3 k-points, spin-polarised): 82 s on 32 vCPUs (Intel Xeon).", "r²SCAN+rVV10 single point with independent-particle optics, 2 runs (24 atoms, 50 k-points, spin-polarised): 3.1 min (1 k-point for the optics, 80 empty bands) and 68 min (178 empty bands, k·p interpolation between the k-points) on 16 vCPUs (Intel Xeon).", "Together these used 20 vCPU-hours."]}}